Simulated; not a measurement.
{"material": "Ta₂Co on AlGaAs₂(001)", "family": "metallic compounds on III–V and II–VI semiconductors", "design": {"semiconductor": "AlGaAs2", "face": "(001)", "contact": "Ta2Co"}, "name": "Ta₂Co on AlGaAs₂(001)", "semiconductor": "AlGaAs2", "semiconductor_face": "(001)", "contact": "Ta2Co", "contact_structure": "relaxed from COD 1524529", "contact_space_group": "I4/mcm", "spin": "none, so any magnetic order is left out", "terminating_element": null, "segregated_element": null, "method": "Periodic cells of alternating semiconductor and contact, each with two interfaces and its own orientation of the contact, which takes the strain. The learned potential PET-MAD chose each cell's endings and arrangement. Our DFT code then relaxed all but the semiconductor's middle in r²SCAN (PAW, 480 eV). A barrier joins r²SCAN's Fermi level to the bulk's HSE06 band edges through the electrostatic potential in that middle, with spin–orbit coupling in the valence edge. It and the interface energy are means of the cell's two interfaces. The interface energy is against the bulk semiconductor and the strained contact, whose strain energy is the learned potential's, at the chemical potentials given, which are in the middle of any range that is left free, and against the pure element for any added atoms. That with no reservoir has each cell at the potentials that favour it least, of those that the two crystals allow with the difference between the two mixed elements held as given. A relaxation has settled once its forces are under 0.12 eV/Å and the next step promises under 0.03 eV, or once they are under 0.35 eV/Å and two steps have gained under 0.03 eV.", "check_against_measurements": {"summary": "This method failed its comparison with measurements on such contacts. Against 47 published barriers of cleanly laid contacts on III–V crystals, nearly all pure metals and two on an antimony-covered face, it was 0.30 eV off (root mean square), and 0.19 eV too low on average. The difference between two contacts on one crystal was 0.22 eV off, which is worse than the 0.17 eV of predicting none, though the difference between two semiconductors under one metal did beat that. These compounds, the ordered alloys and interface energies are unchecked. So these values are this method's, and aren't known to be a real contact's.", "properties": {}}, "notes": ["arsenic's chemical potential is against its layers as r²SCAN relaxed them, which lie much further apart than in grey arsenic", "every interface is clean and at 0 K; the search lets the outer 3 to 4 Å of each crystal mix, which for a reactive metal can take up most or all of the contact, as that may be only 11 Å thick", "the search is short and can miss the lowest arrangement, and the barriers have no image lowering or band bending", "the k-mesh is shifted to leave out the zone's centre, so states at a band's very edge aren't sampled; a negative barrier means that the Fermi level lies in the band, and its size is rough", "VASP supplied the band edges' small steps from the k-mesh to the true extrema, and the spin–orbit shift", "the two mixed elements' chemical potentials differ as the energies of formation of AlAs and GaAs do, or as nearly as the contact allows", "AlGaAs₂ is an ordered crystal, which stands for the alloy with equal parts", "a parent compound's calculated gap is 0.2 to 0.4 eV too narrow, so this crystal's is probably narrower than the real alloy's"], "caution": "Some of these results are doubtful; see the notes after them.", "electron_barrier_eV": 1.0, "hole_barrier_eV": 0.74, "hse06_band_gap_eV": 1.74, "interface_energy_J_per_m2": 0.95, "interface_energy_with_no_reservoir_J_per_m2": 1.21, "values_are": "means over the cells", "cells_without_a_result": 0, "barrier_standard_error_eV": 0.1, "barrier_standard_error_is": "from the 0.14 eV by which such a contact's cells usually scatter", "chemical_potentials_against_the_elements_eV": {"Al": -0.79, "Ga": -0.45, "As": -0.45, "Ta": -0.14, "Co": -0.28}, "cells": [{"contact_face": "(101)", "contact_strains_percent": [2.3, -1.0], "area_angstrom2": 96.7, "formula": "Al24As56Co33Ga25Ta64", "electron_barrier_eV": 0.99, "hole_barrier_eV": 0.74, "interface_energy_J_per_m2": 0.98, "rough_electron_barriers_at_the_semiconductors_upper_and_lower_faces_from_the_field_in_its_middle_eV": [0.92, 1.07], "k_mesh": [4, 2, 1], "largest_force_eV_per_angstrom": 0.097, "relaxation_settled": true, "thickest_mixed_layer_angstrom": 1.1, "contact_atoms": 97, "contact_atoms_over_3.6_angstrom_from_the_semiconductors": 64, "structure_from_the_learned_potential": {"lattice_angstrom": [[8.029, 0.0, 0.0], [0.0, 12.044, 0.0], [-3.212, -3.734, 39.313]], "species": ["Ta", "Ta", "Ta", "Ta", "Co", "Co", "Co", "Co", "Ta", "Ta", "Ta", "Ta", "Ta", "Ta", "Ta", "Ta", "Co", "Co", "Co", "Ta", "Co", "Ta", "Ta", "Ta", "As", "As", "As", "As", "As", "As", "As", "Co", "Al", "Al", "Al", "Al", "Al", "Al", "As", "As", "As", "As", "As", "As", "Ga", "Ga", "Ga", "Ga", "Ga", "Ga", "As", "As", "As", "As", "As", "As", "Al", "Al", "Al", "Al", "Al", "Al", "As", "As", "As", "As", "As", "As", "Ga", "Ga", "Ga", "Ga", "Ga", "Ga", "As", "As", "As", "As", "As", "As", "Al", "Al", "Al", "Al", "Al", "Al", "As", "As", "As", "As", "As", "As", "Ga", "Ga", "Ga", "Ga", "Ga", "Ga", "As", "As", "As", "As", "As", "As", "Al", "Al", "Al", "Al", "Al", "Al", "As", "As", "As", "As", "As", "As", "Ga", "Ga", "Ga", "Ga", "Ga", "Ga", "As", "As", "As", "As", "As", "As", "Ga", "As", "Ta", "Ta", "Ta", "Ta", "Co", "Co", "Co", "Co", "Ta", "Ta", "Ta", "Ta", "Ta", "Ta", "Ta", "Ta", "Co", "Co", "Co", "Co", "Ta", "Ta", "Ta", "Ta", "Ta", "Ta", "Ta", "Ta", "Co", "Co", "Co", "Co", "Ta", "Ta", "Ta", "Ta", "Ta", "Ta", "Ta", "Ta", "Co", "Co", "Co", "Co", "Ta", "Ta", "Ta", "Ta", "Ta", "Ta", "Ta", "Ta", "Co", "Co", "Co", "Co", "Ta", "Ta", "Ta", "Ta", "Ta", "Ta", "Ta", "Ta", "Co", "Co", "Co", "Co", "Ta", "Ta", "Ta", "Ta"], "cartesian_positions_angstrom": [[0.269, 6.284, -15.141], [0.349, 0.28, -15.121], [4.32, 3.292, -15.083], [4.365, 9.296, -15.042], [5.943, 11.365, -14.752], [1.902, 2.292, -14.731], [1.923, 8.29, -14.708], [5.868, 5.303, -14.702], [7.434, 3.278, -14.567], [7.476, 9.286, -14.554], [3.477, 6.286, -14.547], [3.5, 0.26, -14.521], [1.789, 4.338, -13.301], [1.94, 10.315, -13.273], [5.946, 7.333, -13.256], [5.918, 1.339, -13.222], [7.62, 11.402, -12.922], [3.592, 2.226, -12.825], [7.461, 5.418, -12.756], [1.062, 7.289, -12.604], [3.463, 8.398, -12.547], [5.235, 10.404, -12.526], [1.098, 1.386, -12.506], [5.052, 4.223, -12.461], [3.356, 6.175, -11.935], [7.477, 3.286, -11.888], [7.782, 9.357, -11.869], [3.315, 0.061, -11.775], [2.547, 3.315, -11.009], [6.671, 0.115, -10.918], [5.153, 8.291, -10.902], [1.007, 11.399, -10.861], [2.744, 9.746, -10.561], [6.265, 5.963, -10.48], [5.736, 2.303, -10.078], [2.188, 5.511, -9.816], [1.699, 1.361, -9.626], [5.986, 10.202, -9.516], [0.057, 6.055, -8.721], [0.222, 10.245, -8.647], [4.276, 5.884, -8.592], [3.88, 1.839, -8.48], [7.752, 2.156, -8.444], [3.904, 9.982, -8.35], [0.172, 8.106, -7.255], [4.007, 3.931, -7.119], [8.0, 4.117, -7.078], [7.904, 0.092, -7.08], [4.116, 7.881, -7.098], [3.928, 11.996, -6.972], [5.96, -0.02, -5.617], [5.996, 4.022, -5.656], [6.159, 8.033, -5.736], [1.895, 0.019, -5.635], [2.002, 4.032, -5.685], [2.08, 8.006, -5.694], [6.022, 10.037, -4.256], [6.022, 2.007, -4.256], [6.022, 6.022, -4.256], [2.007, 10.037, -4.256], [2.007, 2.007, -4.256], [2.007, 6.022, -4.256], [0.0, 10.037, -2.844], [0.0, 2.007, -2.844], [0.0, 6.022, -2.844], [4.015, 10.037, -2.844], [4.015, 2.007, -2.844], [4.015, 6.022, -2.844], [0.0, 0.0, -1.422], [8.029, 4.015, -1.422], [8.029, 8.029, -1.422], [4.015, 12.044, -1.422], [4.015, 4.015, -1.422], [4.015, 8.029, -1.422], [6.022, 0.0, 0.0], [6.022, 4.015, 0.0], [6.022, 8.029, 0.0], [2.007, 0.0, 0.0], [2.007, 4.015, 0.0], [2.007, 8.029, 0.0], [6.022, 10.037, 1.411], [6.022, 2.007, 1.411], [6.022, 6.022, 1.411], [2.007, 10.037, 1.411], [2.007, 2.007, 1.411], [2.007, 6.022, 1.411], [0.0, 10.037, 2.822], [0.0, 2.007, 2.822], [0.0, 6.022, 2.822], [4.015, 10.037, 2.822], [4.015, 2.007, 2.822], [4.015, 6.022, 2.822], [0.0, 0.0, 4.245], [8.029, 4.015, 4.245], [8.029, 8.029, 4.245], [4.015, 12.044, 4.245], [4.015, 4.015, 4.245], [4.015, 8.029, 4.245], [6.037, -0.046, 5.68], [6.042, 4.031, 5.655], [6.022, 8.014, 5.703], [1.981, -0.012, 5.644], [1.994, 4.057, 5.705], [2.015, 8.011, 5.69], [1.886, 10.034, 7.055], [1.964, 1.994, 7.019], [6.105, 5.999, 7.113], [6.047, 2.008, 6.999], [6.077, 10.002, 7.144], [2.069, 6.054, 7.181], [3.924, 10.163, 8.394], [8.003, 1.876, 8.474], [8.047, 9.834, 8.632], [4.01, 2.119, 8.316], [0.033, 6.085, 8.638], [4.147, 5.988, 8.595], [0.036, 3.936, 9.751], [4.006, 0.188, 9.743], [3.978, 8.182, 9.792], [7.892, 11.901, 9.964], [3.843, 3.906, 10.044], [7.87, 7.823, 10.56], [2.362, 6.84, 11.137], [5.77, 9.415, 11.167], [6.068, 3.747, 11.197], [2.029, 0.582, 11.203], [5.352, 0.665, 11.933], [1.371, 3.784, 11.956], [5.287, 6.685, 12.023], [1.377, 9.819, 12.053], [7.714, 11.716, 12.678], [3.625, 8.656, 12.754], [3.672, 2.651, 12.641], [7.618, 5.599, 12.785], [1.073, 7.622, 12.905], [5.158, 4.644, 13.14], [5.214, 10.666, 13.059], [1.178, 1.709, 13.041], [2.881, 5.631, 13.379], [6.874, 2.567, 13.406], [2.902, 11.625, 13.458], [6.838, 8.583, 13.418], [5.275, 6.692, 14.711], [5.318, 0.645, 14.708], [1.274, 3.656, 14.714], [1.258, 9.688, 14.724], [6.885, 4.617, 14.922], [2.877, 1.625, 14.885], [2.81, 7.633, 14.901], [6.875, 10.63, 14.907], [0.426, 0.627, 15.284], [0.412, 6.672, 15.306], [4.421, 3.631, 15.301], [4.431, 9.666, 15.316], [6.851, 2.572, 16.531], [2.827, 11.62, 16.533], [6.841, 8.608, 16.534], [2.816, 5.59, 16.533], [0.39, 4.605, 16.881], [4.409, 1.595, 16.875], [0.389, 10.632, 16.891], [4.384, 7.612, 16.884], [6.0, 5.574, 17.231], [1.988, 2.56, 17.226], [6.004, 11.594, 17.23], [1.973, 8.588, 17.234], [4.403, 3.62, 18.449], [0.393, 0.616, 18.443], [4.397, 9.65, 18.44], [0.385, 6.636, 18.448], [5.982, 7.627, 18.796], [1.976, 4.618, 18.796], [5.99, 1.607, 18.793], [1.973, 10.641, 18.799], [3.561, 6.634, 19.137], [7.583, 3.624, 19.132], [3.563, 0.616, 19.132], [7.578, 9.645, 19.136], [6.002, 5.589, 20.365], [1.984, 2.582, 20.365], [5.994, 11.614, 20.359], [1.979, 8.601, 20.365], [7.584, 7.607, 20.709], [3.572, 4.602, 20.707], [7.581, 1.586, 20.703], [3.57, 10.618, 20.702], [5.159, 8.599, 21.04], [1.139, 5.584, 21.056], [5.146, 2.574, 21.053], [1.135, 11.609, 21.051], [3.557, 6.649, 22.257], [7.569, 3.635, 22.255], [3.543, 0.633, 22.254], [7.582, 9.655, 22.266], [5.16, 10.623, 22.609], [1.153, 7.611, 22.628], [5.171, 4.613, 22.618], [1.129, 1.593, 22.618], [2.716, 9.656, 22.966], [6.774, 6.618, 22.972], [2.703, 3.626, 22.972], [6.718, 0.612, 22.96]]}, "structure_relaxed_in_r2scan": {"lattice_angstrom": [[8.029, 0.0, 0.0], [0.0, 12.044, 0.0], [-3.139, -3.708, 39.362]], "species": ["Ta", "Ta", "Ta", "Ta", "Co", "Co", "Co", "Co", "Ta", "Ta", "Ta", "Ta", "Ta", "Ta", "Ta", "Ta", "Co", "Co", "Co", "Ta", "Co", "Ta", "Ta", "Ta", "As", "As", "As", "As", "As", "As", "As", "Co", "Al", "Al", "Al", "Al", "Al", "Al", "As", "As", "As", "As", "As", "As", "Ga", "Ga", "Ga", "Ga", "Ga", "Ga", "As", "As", "As", "As", "As", "As", "Al", "Al", "Al", "Al", "Al", "Al", "As", "As", "As", "As", "As", "As", "Ga", "Ga", "Ga", "Ga", "Ga", "Ga", "As", "As", "As", "As", "As", "As", "Al", "Al", "Al", "Al", "Al", "Al", "As", "As", "As", "As", "As", "As", "Ga", "Ga", "Ga", "Ga", "Ga", "Ga", "As", "As", "As", "As", "As", "As", "Al", "Al", "Al", "Al", "Al", "Al", "As", "As", "As", "As", "As", "As", "Ga", "Ga", "Ga", "Ga", "Ga", "Ga", "As", "As", "As", "As", "As", "As", "Ga", "As", "Ta", "Ta", "Ta", "Ta", "Co", "Co", "Co", "Co", "Ta", "Ta", "Ta", "Ta", "Ta", "Ta", "Ta", "Ta", "Co", "Co", "Co", "Co", "Ta", "Ta", "Ta", "Ta", "Ta", "Ta", "Ta", "Ta", "Co", "Co", "Co", "Co", "Ta", "Ta", "Ta", "Ta", "Ta", "Ta", "Ta", "Ta", "Co", "Co", "Co", "Co", "Ta", "Ta", "Ta", "Ta", "Ta", "Ta", "Ta", "Ta", "Co", "Co", "Co", "Co", "Ta", "Ta", "Ta", "Ta", "Ta", "Ta", "Ta", "Ta", "Co", "Co", "Co", "Co", "Ta", "Ta", "Ta", "Ta"], "cartesian_positions_angstrom": [[0.316, 6.301, -15.138], [0.393, 0.313, -15.099], [4.345, 3.295, -15.078], [4.392, 9.308, -15.059], [5.986, 11.363, -14.777], [1.933, 2.322, -14.726], [1.954, 8.317, -14.757], [5.906, 5.322, -14.72], [7.495, 3.297, -14.532], [7.536, 9.307, -14.547], [3.52, 6.329, -14.562], [3.561, 0.284, -14.5], [1.865, 4.388, -13.277], [1.984, 10.351, -13.267], [6.015, 7.321, -13.24], [5.984, 1.376, -13.185], [7.635, 11.385, -12.911], [3.615, 2.254, -12.84], [7.524, 5.434, -12.782], [1.124, 7.297, -12.607], [3.508, 8.415, -12.624], [5.245, 10.463, -12.561], [1.116, 1.43, -12.475], [5.081, 4.234, -12.458], [3.436, 6.203, -11.966], [7.491, 3.326, -11.854], [7.844, 9.329, -11.856], [3.346, 0.079, -11.756], [2.562, 3.31, -11.001], [6.727, 0.12, -10.902], [5.195, 8.346, -10.932], [1.014, 11.383, -10.875], [2.772, 9.738, -10.608], [6.302, 5.99, -10.48], [5.712, 2.3, -10.137], [2.143, 5.534, -9.915], [1.732, 1.357, -9.621], [5.992, 10.216, -9.502], [0.056, 6.043, -8.694], [0.24, 10.226, -8.651], [4.238, 5.906, -8.63], [3.908, 1.846, -8.465], [7.744, 2.12, -8.455], [3.883, 9.99, -8.37], [0.154, 8.104, -7.245], [4.005, 3.963, -7.131], [8.002, 4.098, -7.084], [7.902, 0.063, -7.085], [4.092, 7.876, -7.107], [3.928, 11.993, -6.967], [5.96, -0.024, -5.617], [5.995, 4.02, -5.665], [6.138, 8.034, -5.74], [1.893, 0.02, -5.637], [2.002, 4.029, -5.688], [2.068, 8.008, -5.691], [6.022, 10.037, -4.256], [6.022, 2.007, -4.256], [6.022, 6.022, -4.256], [2.007, 10.037, -4.256], [2.007, 2.007, -4.256], [2.007, 6.022, -4.256], [0.0, 10.037, -2.844], [0.0, 2.007, -2.844], [0.0, 6.022, -2.844], [4.015, 10.037, -2.844], [4.015, 2.007, -2.844], [4.015, 6.022, -2.844], [0.0, 0.0, -1.422], [8.029, 4.015, -1.422], [8.029, 8.029, -1.422], [4.015, 12.044, -1.422], [4.015, 4.015, -1.422], [4.015, 8.029, -1.422], [6.022, 0.0, 0.0], [6.022, 4.015, 0.0], [6.022, 8.029, 0.0], [2.007, 0.0, 0.0], [2.007, 4.015, 0.0], [2.007, 8.029, 0.0], [6.022, 10.037, 1.411], [6.022, 2.007, 1.411], [6.022, 6.022, 1.411], [2.007, 10.037, 1.411], [2.007, 2.007, 1.411], [2.007, 6.022, 1.411], [0.0, 10.037, 2.822], [0.0, 2.007, 2.822], [0.0, 6.022, 2.822], [4.015, 10.037, 2.822], [4.015, 2.007, 2.822], [4.015, 6.022, 2.822], [0.0, 0.0, 4.245], [8.029, 4.015, 4.245], [8.029, 8.029, 4.245], [4.015, 12.044, 4.245], [4.015, 4.015, 4.245], [4.015, 8.029, 4.245], [6.03, -0.048, 5.677], [6.03, 4.015, 5.65], [6.012, 8.008, 5.686], [1.985, -0.021, 5.646], [1.988, 4.035, 5.697], [2.009, 8.014, 5.668], [1.897, 10.022, 7.069], [1.948, 1.977, 7.044], [6.04, 5.988, 7.104], [6.019, 2.0, 7.022], [6.066, 9.991, 7.141], [2.004, 6.051, 7.148], [3.933, 10.08, 8.429], [7.979, 1.89, 8.5], [8.038, 9.808, 8.614], [3.99, 2.02, 8.373], [-0.024, 6.092, 8.609], [4.052, 5.966, 8.562], [0.015, 3.963, 9.799], [3.979, 0.072, 9.862], [4.007, 8.103, 9.869], [7.865, 11.877, 9.939], [3.856, 3.891, 9.999], [7.787, 7.767, 10.594], [2.25, 6.882, 11.177], [5.838, 9.587, 11.198], [6.027, 3.823, 11.221], [1.961, 0.667, 11.184], [5.373, 0.719, 11.948], [1.425, 3.82, 11.962], [5.373, 6.775, 11.969], [1.392, 9.864, 12.074], [7.731, 11.779, 12.67], [3.641, 8.713, 12.725], [3.698, 2.716, 12.678], [7.661, 5.634, 12.78], [1.146, 7.721, 13.061], [5.216, 4.733, 13.191], [5.238, 10.721, 13.116], [1.224, 1.759, 13.09], [2.916, 5.68, 13.388], [6.918, 2.637, 13.364], [2.94, 11.697, 13.405], [6.915, 8.681, 13.433], [5.329, 6.762, 14.731], [5.353, 0.737, 14.707], [1.308, 3.735, 14.712], [1.313, 9.773, 14.762], [6.922, 4.682, 14.971], [2.92, 1.678, 14.919], [2.882, 7.7, 14.939], [6.935, 10.704, 14.942], [0.463, 0.698, 15.29], [0.439, 6.728, 15.312], [4.463, 3.692, 15.31], [4.459, 9.722, 15.317], [6.911, 2.635, 16.55], [2.89, 11.696, 16.556], [6.884, 8.678, 16.574], [2.867, 5.646, 16.554], [0.446, 4.662, 16.914], [4.465, 1.654, 16.906], [0.449, 10.689, 16.925], [4.448, 7.671, 16.913], [6.043, 5.622, 17.262], [2.035, 2.615, 17.245], [6.057, 11.649, 17.255], [2.032, 8.628, 17.282], [4.463, 3.679, 18.49], [0.459, 0.682, 18.484], [4.464, 9.714, 18.481], [0.44, 6.692, 18.491], [6.053, 7.681, 18.824], [2.043, 4.675, 18.826], [6.057, 1.662, 18.823], [2.043, 10.698, 18.828], [3.625, 6.695, 19.164], [7.645, 3.679, 19.16], [3.628, 0.672, 19.17], [7.64, 9.709, 19.177], [6.075, 5.631, 20.394], [2.064, 2.623, 20.391], [6.074, 11.659, 20.387], [2.058, 8.649, 20.4], [7.671, 7.661, 20.74], [3.656, 4.644, 20.739], [7.66, 1.63, 20.736], [3.651, 10.666, 20.74], [5.242, 8.643, 21.076], [1.227, 5.63, 21.077], [5.229, 2.604, 21.083], [1.219, 11.641, 21.08], [3.66, 6.704, 22.29], [7.672, 3.693, 22.27], [3.63, 0.679, 22.303], [7.681, 9.708, 22.306], [5.252, 10.665, 22.652], [1.24, 7.644, 22.662], [5.259, 4.648, 22.645], [1.223, 1.629, 22.647], [2.794, 9.698, 23.019], [6.853, 6.675, 23.004], [2.802, 3.664, 23.003], [6.802, 0.646, 23.006]]}}, {"contact_face": "(001)", "contact_strains_percent": [4.4, 4.4], "area_angstrom2": 80.6, "formula": "Al20As45Co24Ga22Ta40", "electron_barrier_eV": 1.01, "hole_barrier_eV": 0.73, "interface_energy_J_per_m2": 0.91, "rough_electron_barriers_at_the_semiconductors_upper_and_lower_faces_from_the_field_in_its_middle_eV": [0.91, 1.1], "k_mesh": [4, 4, 1], "largest_force_eV_per_angstrom": 0.083, "relaxation_settled": true, "thickest_mixed_layer_angstrom": 0.0, "contact_atoms": 64, "contact_atoms_over_3.6_angstrom_from_the_semiconductors": 40, "structure_from_the_learned_potential": {"lattice_angstrom": [[4.015, 8.029, 0.0], [-8.029, 4.015, 0.0], [-1.81, -1.793, 36.237]], "species": ["Co", "Co", "Co", "Co", "Ta", "Ta", "Ta", "Ta", "Ta", "Ta", "Ta", "Ta", "Co", "Co", "Co", "Co", "As", "As", "As", "Ga", "As", "As", "Al", "Al", "Al", "Al", "Al", "As", "As", "As", "As", "As", "Ga", "Ga", "Ga", "Ga", "Ga", "As", "As", "As", "As", "As", "Al", "Al", "Al", "Al", "Al", "As", "As", "As", "As", "As", "Ga", "Ga", "Ga", "Ga", "Ga", "As", "As", "As", "As", "As", "Al", "Al", "Al", "Al", "Al", "As", "As", "As", "As", "As", "Ga", "Ga", "Ga", "Ga", "Ga", "As", "As", "As", "As", "As", "Al", "Al", "Al", "Al", "Al", "As", "As", "As", "As", "As", "Ga", "Ga", "Ga", "Ga", "Ga", "Ga", "As", "As", "As", "As", "As", "Co", "Co", "Co", "Co", "Ta", "Ta", "Ta", "Ta", "Ta", "Ta", "Ta", "Ta", "Co", "Co", "Co", "Co", "Ta", "Ta", "Ta", "Ta", "Ta", "Ta", "Ta", "Ta", "Co", "Co", "Co", "Co", "Ta", "Ta", "Ta", "Ta", "Ta", "Ta", "Ta", "Ta", "Co", "Co", "Co", "Co", "Ta", "Ta", "Ta", "Ta", "Ta", "Ta", "Ta", "Ta"], "cartesian_positions_angstrom": [[-0.118, 7.793, -14.499], [-6.162, 5.782, -14.469], [-4.177, 9.795, -14.45], [-2.14, 3.757, -14.446], [-4.524, 4.01, -13.463], [-1.821, 9.466, -13.41], [0.199, 3.509, -13.395], [-7.884, 4.099, -13.396], [-1.788, 6.149, -13.398], [-4.398, 7.454, -13.378], [1.488, 6.098, -13.372], [-2.506, 1.447, -13.355], [-0.178, 7.801, -11.995], [-6.055, 5.768, -11.913], [-4.137, 9.769, -11.872], [-2.16, 3.742, -11.797], [-3.65, 5.516, -11.508], [-6.313, 3.385, -11.426], [2.01, 4.158, -11.357], [-0.458, 1.932, -11.34], [2.163, 7.696, -11.321], [-2.411, 8.001, -11.287], [-4.09, 2.122, -11.133], [-0.466, 5.389, -11.084], [-5.938, 6.044, -9.617], [-2.025, 3.063, -9.558], [2.292, 5.962, -9.493], [0.003, 5.965, -8.631], [-4.042, 2.1, -8.585], [-3.583, 10.002, -8.537], [-3.811, 6.055, -8.508], [-0.047, 2.006, -8.46], [-0.008, 8.06, -7.219], [-4.096, 4.1, -7.09], [-3.979, 8.06, -7.088], [-4.069, 11.919, -7.095], [0.012, 4.066, -7.032], [-6.073, 4.023, -5.648], [2.035, 4.018, -5.652], [1.959, 8.017, -5.7], [-2.04, 4.015, -5.663], [-1.963, 8.026, -5.677], [-2.007, 10.037, -4.256], [-6.022, 6.022, -4.256], [2.007, 6.022, -4.256], [-2.007, 2.007, -4.256], [-2.007, 6.022, -4.256], [0.0, 10.037, -2.844], [-4.015, 6.022, -2.844], [-4.015, 10.037, -2.844], [0.0, 2.007, -2.844], [0.0, 6.022, -2.844], [-4.015, 4.015, -1.422], [-4.015, 8.029, -1.422], [0.0, 0.0, -1.422], [0.0, 4.015, -1.422], [0.0, 8.029, -1.422], [-6.022, 4.015, 0.0], [2.007, 4.015, 0.0], [2.007, 8.029, 0.0], [-2.007, 4.015, 0.0], [-2.007, 8.029, 0.0], [-2.007, 10.037, 1.411], [-6.022, 6.022, 1.411], [2.007, 6.022, 1.411], [-2.007, 2.007, 1.411], [-2.007, 6.022, 1.411], [0.0, 10.037, 2.822], [-4.015, 6.022, 2.822], [-4.015, 10.037, 2.822], [0.0, 2.007, 2.822], [0.0, 6.022, 2.822], [-4.015, 4.015, 4.245], [-4.015, 8.029, 4.245], [0.0, 0.0, 4.245], [0.0, 4.015, 4.245], [0.0, 8.029, 4.245], [-6.044, 4.05, 5.688], [2.013, 4.003, 5.688], [2.039, 7.991, 5.677], [-2.001, 4.066, 5.673], [-2.028, 7.99, 5.66], [-1.887, 2.021, 6.985], [-2.131, 10.018, 6.993], [1.96, 5.989, 7.137], [-6.002, 6.042, 7.161], [-1.968, 6.041, 7.172], [0.001, 9.985, 8.155], [-4.042, 9.812, 8.557], [0.022, 2.151, 8.569], [-0.007, 5.84, 8.596], [-3.999, 6.022, 8.645], [-0.052, 8.061, 9.525], [-3.991, 11.997, 9.554], [-3.91, 3.799, 9.622], [-4.354, 6.479, 11.108], [0.296, 2.451, 11.146], [-4.213, 9.517, 11.169], [1.728, 8.218, 11.354], [-1.797, 8.349, 11.379], [-2.102, 3.625, 11.396], [0.476, 5.641, 11.48], [-5.624, 3.869, 11.454], [-3.988, 11.998, 11.886], [-3.944, 1.992, 11.977], [-6.012, 8.026, 12.014], [-1.88, 5.977, 12.028], [-6.295, 5.718, 13.348], [2.403, 6.348, 13.388], [-3.619, 7.658, 13.404], [-2.311, 10.262, 13.399], [-1.607, 1.693, 13.405], [-3.659, 4.397, 13.414], [-0.216, 7.641, 13.427], [-0.318, 4.252, 13.517], [-7.952, 3.994, 14.473], [-3.97, 1.995, 14.493], [-5.968, 8.003, 14.525], [-1.946, 5.994, 14.53], [-4.329, 6.259, 15.749], [1.712, 8.276, 15.743], [-1.669, 8.359, 15.749], [0.325, 2.326, 15.758], [0.434, 5.727, 15.777], [-5.61, 3.702, 15.732], [-2.245, 3.612, 15.759], [-4.228, 9.637, 15.743], [-5.969, 7.996, 16.936], [0.051, 10.004, 16.923], [-1.953, 5.987, 16.935], [-3.957, 12.008, 16.914], [-0.302, 4.248, 18.14], [-2.312, 10.278, 18.124], [2.348, 6.359, 18.13], [-3.685, 4.34, 18.132], [-3.601, 7.715, 18.127], [-1.589, 1.684, 18.136], [-6.248, 5.623, 18.133], [-0.213, 7.642, 18.134], [-1.951, 5.988, 19.328], [-3.957, 12.011, 19.339], [-5.971, 7.993, 19.351], [0.054, 10.001, 19.351], [-4.317, 6.252, 20.496], [1.704, 8.265, 20.522], [-1.684, 8.353, 20.497], [0.34, 2.334, 20.53], [0.418, 5.714, 20.512], [-5.595, 3.705, 20.502], [-2.213, 3.611, 20.507], [-4.246, 9.64, 20.498]]}, "structure_relaxed_in_r2scan": {"lattice_angstrom": [[4.015, 8.029, 0.0], [-8.029, 4.015, 0.0], [-1.81, -1.774, 36.26]], "species": ["Co", "Co", "Co", "Co", "Ta", "Ta", "Ta", "Ta", "Ta", "Ta", "Ta", "Ta", "Co", "Co", "Co", "Co", "As", "As", "As", "Ga", "As", "As", "Al", "Al", "Al", "Al", "Al", "As", "As", "As", "As", "As", "Ga", "Ga", "Ga", "Ga", "Ga", "As", "As", "As", "As", "As", "Al", "Al", "Al", "Al", "Al", "As", "As", "As", "As", "As", "Ga", "Ga", "Ga", "Ga", "Ga", "As", "As", "As", "As", "As", "Al", "Al", "Al", "Al", "Al", "As", "As", "As", "As", "As", "Ga", "Ga", "Ga", "Ga", "Ga", "As", "As", "As", "As", "As", "Al", "Al", "Al", "Al", "Al", "As", "As", "As", "As", "As", "Ga", "Ga", "Ga", "Ga", "Ga", "Ga", "As", "As", "As", "As", "As", "Co", "Co", "Co", "Co", "Ta", "Ta", "Ta", "Ta", "Ta", "Ta", "Ta", "Ta", "Co", "Co", "Co", "Co", "Ta", "Ta", "Ta", "Ta", "Ta", "Ta", "Ta", "Ta", "Co", "Co", "Co", "Co", "Ta", "Ta", "Ta", "Ta", "Ta", "Ta", "Ta", "Ta", "Co", "Co", "Co", "Co", "Ta", "Ta", "Ta", "Ta", "Ta", "Ta", "Ta", "Ta"], "cartesian_positions_angstrom": [[-0.133, 7.777, -14.498], [-6.164, 5.778, -14.478], [-4.159, 9.773, -14.465], [-2.133, 3.744, -14.476], [-4.514, 4.027, -13.469], [-1.819, 9.461, -13.413], [0.198, 3.478, -13.389], [-7.868, 4.082, -13.389], [-1.798, 6.105, -13.364], [-4.421, 7.442, -13.362], [1.493, 6.104, -13.371], [-2.538, 1.463, -13.314], [-0.178, 7.789, -11.992], [-6.089, 5.748, -11.94], [-4.147, 9.766, -11.893], [-2.159, 3.713, -11.813], [-3.689, 5.469, -11.493], [-6.325, 3.375, -11.412], [2.0, 4.14, -11.372], [-0.459, 1.943, -11.306], [2.156, 7.692, -11.346], [-2.406, 8.007, -11.304], [-4.087, 2.138, -11.11], [-0.503, 5.368, -11.057], [-5.927, 6.04, -9.631], [-1.998, 3.138, -9.544], [2.305, 5.953, -9.53], [0.029, 5.981, -8.63], [-4.012, 2.116, -8.585], [-3.596, 9.995, -8.513], [-3.822, 6.068, -8.476], [-0.032, 2.0, -8.455], [0.004, 8.074, -7.211], [-4.096, 4.106, -7.08], [-3.975, 8.069, -7.06], [-4.065, 11.915, -7.083], [0.015, 4.073, -7.036], [-6.074, 4.024, -5.645], [2.029, 4.016, -5.648], [1.96, 8.02, -5.69], [-2.041, 4.015, -5.671], [-1.952, 8.03, -5.671], [-2.007, 10.037, -4.256], [-6.022, 6.022, -4.256], [2.007, 6.022, -4.256], [-2.007, 2.007, -4.256], [-2.007, 6.022, -4.256], [0.0, 10.037, -2.844], [-4.015, 6.022, -2.844], [-4.015, 10.037, -2.844], [0.0, 2.007, -2.844], [0.0, 6.022, -2.844], [-4.015, 4.015, -1.422], [-4.015, 8.029, -1.422], [0.0, 0.0, -1.422], [0.0, 4.015, -1.422], [0.0, 8.029, -1.422], [-6.022, 4.015, 0.0], [2.007, 4.015, 0.0], [2.007, 8.029, 0.0], [-2.007, 4.015, 0.0], [-2.007, 8.029, 0.0], [-2.007, 10.037, 1.411], [-6.022, 6.022, 1.411], [2.007, 6.022, 1.411], [-2.007, 2.007, 1.411], [-2.007, 6.022, 1.411], [0.0, 10.037, 2.822], [-4.015, 6.022, 2.822], [-4.015, 10.037, 2.822], [0.0, 2.007, 2.822], [0.0, 6.022, 2.822], [-4.015, 4.015, 4.245], [-4.015, 8.029, 4.245], [0.0, 0.0, 4.245], [0.0, 4.015, 4.245], [0.0, 8.029, 4.245], [-6.044, 4.051, 5.683], [2.016, 3.996, 5.679], [2.042, 7.994, 5.665], [-2.009, 4.059, 5.659], [-2.032, 7.993, 5.646], [-1.893, 2.018, 6.982], [-2.137, 10.014, 6.988], [1.948, 5.991, 7.113], [-5.999, 6.036, 7.164], [-1.978, 6.038, 7.139], [-0.004, 9.953, 8.146], [-4.051, 9.807, 8.55], [0.016, 2.158, 8.57], [-0.022, 5.802, 8.526], [-3.997, 6.005, 8.639], [-0.034, 7.994, 9.504], [-3.992, 11.994, 9.55], [-3.947, 3.773, 9.609], [-4.36, 6.514, 11.084], [0.31, 2.488, 11.119], [-4.203, 9.522, 11.148], [1.736, 8.232, 11.363], [-1.766, 8.348, 11.395], [-2.132, 3.66, 11.414], [0.499, 5.643, 11.515], [-5.642, 3.864, 11.448], [-3.977, 12.006, 11.893], [-3.955, 2.017, 12.005], [-5.992, 8.03, 12.035], [-1.874, 5.995, 12.046], [-6.321, 5.733, 13.303], [2.439, 6.337, 13.358], [-3.627, 7.673, 13.363], [-2.297, 10.301, 13.408], [-1.604, 1.669, 13.391], [-3.658, 4.412, 13.429], [-0.215, 7.645, 13.432], [-0.313, 4.267, 13.526], [-7.956, 4.001, 14.486], [-3.948, 1.987, 14.504], [-5.957, 7.997, 14.542], [-1.945, 6.0, 14.539], [-4.327, 6.278, 15.747], [1.71, 8.283, 15.744], [-1.664, 8.366, 15.749], [0.334, 2.317, 15.748], [0.425, 5.722, 15.787], [-5.607, 3.697, 15.74], [-2.252, 3.612, 15.759], [-4.234, 9.651, 15.751], [-5.968, 7.998, 16.942], [0.055, 10.005, 16.935], [-1.954, 5.99, 16.942], [-3.956, 12.014, 16.918], [-0.301, 4.269, 18.15], [-2.308, 10.289, 18.136], [2.351, 6.353, 18.136], [-3.669, 4.332, 18.153], [-3.606, 7.716, 18.139], [-1.59, 1.69, 18.154], [-6.25, 5.634, 18.139], [-0.232, 7.652, 18.15], [-1.949, 5.998, 19.355], [-3.96, 12.018, 19.346], [-5.967, 8.003, 19.364], [0.061, 10.006, 19.368], [-4.325, 6.259, 20.521], [1.712, 8.281, 20.544], [-1.686, 8.357, 20.529], [0.349, 2.337, 20.551], [0.416, 5.718, 20.539], [-5.62, 3.71, 20.51], [-2.215, 3.624, 20.538], [-4.257, 9.655, 20.526]]}}], "notes_on_the_results": {"notes": ["in cell 1 the two interfaces together are rich in the semiconductor's anions, as the search could choose among a face's endings and add atoms; a real contact with fewer to draw on could have another barrier", "the search could add or remove atoms at the chemical potentials given, as if from a reservoir, and the interface energy includes what that gained; had the two crystals been their only source, with pure elements left over or the alloy's proportions shifted, the same cells would give 1.21 J/m², or less if those elements reacted in turn", "along (001) this ordered alloy is a stack of pure planes, and the search tried only three of each face's four endings, so which parent compound's layer meets the contact, and a surplus of up to a plane, may come from that limit or from only a slight preference"]}, "run_times": ["structure search with the learned potential PET-MAD, 6 runs (93 to 206 atoms): 489 to 1,324 s each on 16 vCPUs (AMD EPYC).", "r²SCAN relaxation in our DFT code (202 atoms): 375 s on 60 vCPUs (AMD EPYC).", "r²SCAN single point in our DFT code (202 atoms): 424 s on 60 vCPUs (AMD EPYC).", "r²SCAN relaxation in our DFT code (151 atoms): 187 s on 16 vCPUs (AMD EPYC).", "r²SCAN single point in our DFT code (151 atoms): 160 s on 60 vCPUs (AMD EPYC)."]}